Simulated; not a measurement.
{"formula": "Hf3ZrN2", "space_group": "C2/m", "property": "band gap", "method": {"name": "HSE06, without phonons or spin–orbit coupling", "program": "dft", "known_error": "In our tests HSE06 closed several narrow gaps, of up to 0.3 eV, and an optical one of 0.75 eV. A zero can also be false where the real crystal has a lower symmetry."}, "notes": ["The calculation keeps the crystal's symmetry, so it could miss a gap that needs orbitals or charges to order, or atoms to pair."], "values": {"band_gap_eV": 0.0}, "structure": {"cell": {"a": 11.806, "b": 3.243, "c": 11.224, "beta": 118.53}, "sites": [["Hf", "4i", 0.1273, 0, 0.4808], ["Hf", "4i", 0.1282, 0, 0.9802], ["Hf", "4i", 0.3719, 0, 0.2697], ["Zr", "4i", 0.3751, 0, 0.772], ["N", "4i", 0.2492, 0, 0.8762], ["N", "4i", 0.2527, 0, 0.3787]], "relaxed_in": "r²SCAN", "starting_structure": "a calculated one from the Alexandria database"}, "ground_state": {"method": "r²SCAN", "program": "dft", "energy_above_hull_meV_per_atom": 9, "band_gap_eV": 0.0, "band_gap_with_spin_orbit_eV": 0.0, "magnetic_order": "none"}, "run_times": {"this_property": ["HSE06 single point with band energies (12 atoms, 108 k-points, bands at 14 k-points): 5.2 min on 16 vCPUs (AMD EPYC)."]}}